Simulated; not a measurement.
{"formula": "Ni4AuZn3", "space_group": "Pmma", "property": "electric field gradients and quadrupole couplings", "method": {"name": "r²SCAN", "program": "our DFT code", "known_error": "These runs use's own PAW data, which differ from the ground state's."}, "notes": ["The gradients are for atoms at rest. Vzz is the tensor's principal value of largest size. A coupling is the size of eQVzz/h, for the isotope's tabulated quadrupole moment Q (Stone, IAEA, INDC(NDS)-0833, 2021). A site's number counts its element's sites in the structure's order.", "Spin–orbit coupling is left out, which can move the gradients at and beside Au. In our tests it moved some heavy elements' by next to nothing, and Bi's in Bi₂Se₃ by over half."], "caution": "Some of these results are doubtful; see the notes after them.", "structure": {"cell": {"a": 8.347, "b": 5.465, "c": 4.29}, "sites": [["Ni", "4g", 0, 0.2645, 0], ["Ni", "4k", 0.25, 0.2621, 0.3809], ["Au", "2c", 0, 0, 0.5], ["Zn", "2d", 0, 0.5, 0.5], ["Zn", "2e", 0.25, 0, 0.904], ["Zn", "2f", 0.25, 0.5, 0.8934]], "relaxed_in": "r²SCAN", "starting_structure": "a calculated one from the Alexandria database"}, "values": {"sites": {"Ni1": {"Vzz_1e21_V_per_m2": 1.95, "asymmetry": 0.17, "isotope": "61Ni", "quadrupole_coupling_size_MHz": 7.66, "highest_NQR_line_MHz": 3.85}, "Ni2": {"Vzz_1e21_V_per_m2": 1.34, "asymmetry": 0.47, "isotope": "61Ni", "quadrupole_coupling_size_MHz": 5.24, "highest_NQR_line_MHz": 2.72}, "Au": {"Vzz_1e21_V_per_m2": -2.92, "asymmetry": 0.43, "Vzz_axis": "at 48° to its shortest bond (to Ni)", "isotope": "197Au", "quadrupole_coupling_size_MHz": 38.6, "highest_NQR_line_MHz": 19.9}, "Zn1": {"Vzz_1e21_V_per_m2": -1.57, "asymmetry": 0.39, "isotope": "67Zn", "quadrupole_coupling_size_MHz": 4.64, "highest_NQR_line_MHz": 1.35}, "Zn2": {"Vzz_1e21_V_per_m2": 0.65, "asymmetry": 0.7, "isotope": "67Zn", "quadrupole_coupling_size_MHz": 1.91, "highest_NQR_line_MHz": 0.532}, "Zn3": {"Vzz_1e21_V_per_m2": 1.34, "asymmetry": 0.04, "isotope": "67Zn", "quadrupole_coupling_size_MHz": 3.95, "highest_NQR_line_MHz": 1.18}}}, "ground_state": {"method": "r²SCAN", "program": "our DFT code", "energy_above_hull_meV_per_atom": 45, "magnetic_order": "none"}, "notes_on_the_results": {"notes": ["By Löwdin's projections in our DFT code, Au's d orbitals hold 9.70 electrons, and dxy + dx²−y² − (dxz + dyz)/2 − dz² is 0.00, with z along the axis of Vzz. These counts move charge from anions to cations, so they compare only between sites with like neighbours, and to about 0.03 electron. A positive imbalance makes Vzz more positive, but uneven p orbitals, which aren't counted, often outweigh it.", "The gradient at Au is less sure than the known error says. Those of linear gold(I) were 11 to 38% too small, and those of square-planar gold(III) up to 1.9 mm/s off, most of all where the measured one is near zero.", "The gradient at Ni1 and Ni2 is less sure than the known error says. In our repeats of gradients over 0.3 × 10²¹ V/m² that passed our other checks, our DFT code's and VASP's sizes differed by over a quarter at 17 of 48 sites of Ni, against 4% of the sites of most other elements.", "At Ni1, Ni2, Zn1, Zn2 and Zn3, a coarser mesh of k-points may change the gradient by up to a quarter, or by 0.04 × 10²¹ V/m² where it is small."]}, "run_times": {"this_property": ["Our DFT code, r²SCAN single point with electric field gradients (16 atoms, 972 k-points): 4.1 min on 4 vCPUs (Intel Xeon).", "Our DFT code, r²SCAN single point with electric field gradients on a coarser k-mesh as a check (16 atoms, 480 k-points): 34 s on 4 vCPUs (Intel Xeon).", "Our DFT code, r²SCAN single point (16 atoms, 480 k-points): 25 s on 16 vCPUs (AMD EPYC).", "Together these used 25 vCPU-minutes."]}}